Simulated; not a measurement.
{"formula": "NiGa(BO3)2", "space_group": "P-1", "property": "effective masses", "method": {"name": "r²SCAN+U without spin–orbit coupling or phonons, as the bare bands' conductivity masses, averaged over each edge's carriers at 300 K", "program": "The DFT code and BoltzTraP2 26.3.1"}, "notes": ["A carrier's mass is the harmonic mean over directions.", "The distance to the next band is the least at one k-point, among the states within 0.1 eV of the edge.", "The moments are held in their order, which a real crystal may have lost at 300 K. Another order, even of nearly the same energy, can halve or double a heavy mass.", "These masses can depend strongly on the U, and with the same U two codes differed by a quarter in one of our tests. Real carriers in such a crystal may hop as small polarons, which are left out.", "The remaining notes are on the crystal's structure and ground state.", "In our tests on oxides, the gap in r²SCAN with a U missed measured ones by 0.5 eV on average, and was about as often too wide as too narrow.", "r²SCAN+U can choose the wrong magnetic order, or give one to a crystal that really has none.", "With a U, an order of the d orbitals can distort a crystal far more than it really does."], "caution": "Some of these results are doubtful; see the notes after them.", "structure": {"cell": {"a": 4.498, "b": 4.539, "c": 5.34, "alpha": 89.67, "beta": 65.57, "gamma": 61.73}, "sites": [["Ni", "1a", 0, 0, 0], ["Ga", "1g", 0, 0.5, 0.5], ["B", "2i", 0.4901, 0.7566, 0.2446], ["O", "2i", 0.1947, 0.0555, 0.2426], ["O", "2i", 0.2045, 0.2399, 0.7551], ["O", "2i", 0.4808, 0.4617, 0.2578]], "relaxed_in": "r²SCAN+U (U = 2.4 eV on Ni)", "starting_structure": "a calculated one from the Alexandria database"}, "values": {"electron_mass_mₑ": 2.2, "electron_masses_by_direction_mₑ": {"at 12° from [110]": 0.91, "at 20° from [01−1]": 4.6, "at 26° from the normal to the ac plane": 18}, "electron_density_of_states_mass_mₑ": 4.5, "effective_density_of_conduction_states_at_300_K_per_cm3": 2.4e+20, "distance_to_the_next_conduction_band_of_its_spin_eV": 2.04, "hole_mass_mₑ": 3.0, "hole_masses_by_direction_mₑ": {"at 11° from b": 2.0, "at 10° from c": 3.0, "at 2° from the normal to the bc plane": 6.7}, "hole_density_of_states_mass_mₑ": 5.7, "effective_density_of_valence_states_at_300_K_per_cm3": 3.4e+20, "distance_to_the_next_valence_band_of_its_spin_eV": 0.14}, "ground_state": {"method": "r²SCAN+U", "program": "dft", "energy_above_hull_meV_per_atom": 60, "magnetic_order": "antiferromagnetic"}, "notes_on_the_results": {"notes": ["The gap of these bands, 0.54 eV, is well under HSE06's, 2.06, but HSE06 can overstate the gaps of such compounds, so either may be the nearer.", "The real crystal may be a metal, without these band edges.", "The magnetic cell is twice as large as the crystal's primitive cell. That folds the bands, so the next band can be the same one, brought from another wavevector.", "The remaining notes are on the crystal's structure and ground state.", "The crystal's relaxation began in space group R-3 with 10 atoms in the primitive cell, and didn't keep that symmetry."], "on_the_method": {"known_error": "We have no test on magnets or on bands as narrow as its holes', whose masses depend strongly on the functional and the U, and whose real carriers often hop as small polarons."}}, "run_times": {"this_property": ["r²SCAN+U single point with band energies, 6 runs (20 atoms, 240 k-points, spin-polarised): from 23 s (bands at 1 k-point) to 57 s (bands at 320 k-points) on 16 vCPUs (AMD EPYC), summing to 4.1 min.", "BoltzTraP2, band interpolation and Boltzmann transport (20 atoms, 10 bands, 721 irreducible k-points): 19 s on 4 vCPUs (AMD EPYC).", "Together these used 67 vCPU-minutes."]}}